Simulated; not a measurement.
{"formula": "SrFePoO6", "space_group": "C2", "property": "magnetic ground state among collinear orders", "method": {"name": "r²SCAN+U (U = 2.5 eV on Fe)", "program": "dft", "known_error": "On oxides and halides with a U in our tests, it told rightly whether a magnet has a net moment or is an antiferromagnet in 158 of 184, missed measured ordered moments by 0.3 μB on average, and gave an order to 10 of 11 that really have none."}, "notes": ["The moments are spins alone, and a site's is that within a sphere whose radius is about 0.4 of its atom's shortest bond.", "A label such as O3 counts that element's sites, in the structure's order.", "The values with spin–orbit coupling rest on a further run, with no atom moved and the spins started along c. All the others leave it out.", "Nearly all the compounds of Po from which the hull is built are copies of like elements' compounds, so a missing competing phase is likelier than usual.", "In our tests on oxides, the gap in r²SCAN with a U missed measured ones by 0.5 eV on average, and was about as often too wide as too narrow."], "caution": "Some of these results are doubtful; see the notes after them.", "values": {"magnetic_order": "ferromagnetic", "kind_of_order_is_decided_in_this_method": true, "net_moment_μB_per_formula_unit": 4.0, "magnetisation_T": 0.36, "site_moments_μB": {"Fe": 3.35, "O3": 0.11}, "with_spin_orbit": {"sizes_of_spin_moments_μB": {"Fe": 3.34}, "net_spin_moment_μB_per_formula_unit": 4.0}, "without_it_on_the_same_k_points": {"sizes_of_spin_moments_μB": {"Fe": 3.35}, "net_spin_moment_μB_per_formula_unit": 4.0}, "list_of_orders": [{"order": "spins opposed in none of the Fe–Fe pairs at 5.21 Å and all at 5.40 Å (1.8 μB on Fe)", "energy_meV_per_magnetic_atom": -0.3}, {"order": "parallel spins (1.8 μB on Fe)", "energy_meV_per_magnetic_atom": 0}, {"order": "spins opposed in 1/3 of the Fe–Fe pairs at 5.21 Å and all at 5.40 Å (1.8 μB on Fe)", "energy_meV_per_magnetic_atom": 2.1}, {"order": "spins opposed in 2/3 of the Fe–Fe pairs at 5.21 Å and none at 5.40 Å (1.8 μB on Fe)", "energy_meV_per_magnetic_atom": 4.3}]}, "structure": {"cell": {"a": 5.414, "b": 8.913, "c": 5.409, "beta": 91.96}, "sites": [["Sr", "2a", 0, 0, 0], ["Fe", "2b", 0, 0.6738, 0.5], ["Po", "2b", 0, 0.3331, 0.5], ["O", "4c", 0.1209, 0.5177, 0.7026], ["O", "4c", 0.1788, 0.8147, 0.6951], ["O", "4c", 0.1927, 0.1947, 0.7243]], "relaxed_in": "r²SCAN+U (U = 2.5 eV on Fe)", "starting_structure": "a guess, made by putting other elements into another crystal's structure, with its cell estimated from like compounds, by learned potentials and a fit to DFT's volumes"}, "ground_state": {"method": "r²SCAN+U", "program": "dft", "energy_above_hull_meV_per_atom": 71}, "notes_on_the_results": {"notes": ["By their coarse meshes of k-points, the list's energies can be several meV off.", "The crystal's relaxation began in space group P312 with 9 atoms in the primitive cell, and didn't keep that symmetry.", "This is the lowest state found from ten collinear starts. The list's distances and energies, per Fe, are from rougher runs with fewer k-points, on the structure relaxed from parallel spins. With the full k-points, and relaxed only where that promised a gain, the best other state lies 112 meV per Fe higher. The list leaves out further states, from +4.4 up.", "The electrons with a U may settle in several states, and this is the lowest that a search found in this cell."]}}